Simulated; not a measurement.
{"formula": "CdTe", "space_group": "Pbca", "property": "effective masses", "method": {"name": "r²SCAN+rVV10 without spin–orbit coupling or phonons, as the bare bands' conductivity masses, averaged over each edge's carriers at 300 K", "program": "The DFT code and BoltzTraP2 26.3.1", "known_error": "In our tests against HSE06 with spin–orbit coupling, r²SCAN's mean masses were 8% off for the electrons of 12 semiconductors and 13% off for the holes of nine, which were mostly too light."}, "notes": ["A carrier's mass is the harmonic mean over directions.", "The distance to the next band is the least at one k-point, among the states within 0.1 eV of the edge.", "Spin–orbit coupling on its heavy atoms can change the masses markedly.", "The remaining notes are on the crystal's structure and ground state.", "The gap in r²SCAN+rVV10 is typically 20 to 30% too narrow, by our tests.", "With spin–orbit coupling a gap in r²SCAN+rVV10 is usually too narrow, so it needn't be nearer the real one than the gap without."], "caution": "The crystal's structure or ground state is in some doubt; see the notes after the results.", "structure": {"cell": {"a": 7.457, "b": 9.332, "c": 8.033}, "sites": [["Cd", "8c", 0.1357, 0.1504, 0.1057], ["Te", "8c", 0.2384, 0.611, 0.4313]], "relaxed_in": "r²SCAN+rVV10", "starting_structure": "a calculated one from the Alexandria database"}, "values": {"electron_mass_mₑ": 0.13, "electron_masses_by_direction_mₑ": {"along c": 0.12, "along a": 0.14, "along b": 0.14}, "electron_density_of_states_mass_mₑ": 0.13, "effective_density_of_conduction_states_at_300_K_per_cm3": 1.1e+18, "conduction_bottom_at": "Γ", "distance_to_the_next_conduction_band_eV": 0.35, "hole_mass_mₑ": 0.51, "hole_masses_by_direction_mₑ": {"along a": 0.24, "along b": 1.1, "along c": 1.3}, "hole_density_of_states_mass_mₑ": 0.66, "effective_density_of_valence_states_at_300_K_per_cm3": 1.3e+19, "valence_top_at": "Γ", "distance_to_the_next_valence_band_eV": 0.07}, "measured": ["Measured on CdTe (F-43m): electron mass 0.11 m_e (298 K).", "Measured on CdTe (zincblende, F-43m): electron mass 0.11 m_e (300 K).", "Measured on CdTe (F-43m): electron mass 0.11 m_e (density-of-states).", "Measured on CdTe (cubic, F-43m): electron mass 0.096 m_e.", "Measured on CdTe (F-43m): electron mass 0.1 m_e (298 K).", "Measured on CdTe (zincblende, F-43m): hole mass 0.63 m_e (300 K).", "Measured on CdTe (F-43m): hole mass 0.72 mₑ (of the heavy hole).", "Measured on CdTe (zincblende, F-43m): hole mass 0.75 m_e (300 K).", "Measured on CdTe (F-43m): hole mass 0.72 m_e.", "Measured on CdTe (zincblende, F-43m): hole mass 0.66 m_e (77 K)."], "ground_state": {"method": "r²SCAN+rVV10", "program": "dft", "energy_above_hull_meV_per_atom": 53, "magnetic_order": "none"}, "notes_on_the_results": {"notes": ["The remaining notes are on the crystal's structure and ground state.", "The crystal's relaxation moved far from the starting structure.", "The crystal lies 53 meV per atom above another structure of this formula, a measured one (COD 9008840) in space group F-43m.", "The ground state's band edges weren't searched for again with spin–orbit coupling, so its gap with that may be too wide."]}, "run_times": {"this_property": ["r²SCAN+rVV10 single point with band energies, 6 runs (16 atoms, 3×3×3 k-mesh): from 12 s (bands at 26 k-points) to 49 s (bands at 320 k-points) on 16 vCPUs (AMD EPYC), summing to 3.1 min.", "BoltzTraP2, band interpolation and Boltzmann transport (16 atoms, 6 bands, 356 irreducible k-points): 7 s on 4 vCPUs (AMD EPYC).", "Together these used 50 vCPU-minutes."]}}